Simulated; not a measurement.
{"material": "amorphous Ho₀.₆Ta₀.₄O₁.₉ on GaN", "family": "amorphous insulators on GaN and silicon carbide", "design": {"channel": "GaN", "host": "Ho", "guest": "Ta", "share": 0.4, "nitrogen": 0}, "what": "one cell of amorphous Ho₀.₆Ta₀.₄O₁.₉", "formula": "Ho20Ta14O65", "method": "Quenched from the melt with the learned potential PET-MAD, which also gave the vibrations, and relaxed with its cell in r²SCAN (our DFT code). The gap with vibrations is from one snapshot, so its difference from the gap at rest is noisy. A gap is at Γ. It passes over one filled level for every 20 anions, and up to as many empty ones that are spread over fewer than ten atoms. The optical permittivity is from r²SCAN in VASP.", "check_against_measurements": {"summary": "Barriers for holes were compared with 18 photoemission values from three groups, mostly of simple oxides on GaN. A change of insulator within one group's values was 0.63 eV off, against 1.03 eV for predicting no change, but among the metal oxides alone it was hardly better than predicting no change. Barriers for electrons failed the same check (1.6 eV off, no better than no change), and oxynitrides, the interface's own dipole and the other properties are unchecked.", "properties": {"barrier for holes": {"bar": "missed, with an error in a change of 0.63 eV, where 0.5 was allowed and predicting no change gives 1.03", "least_change_taken_as_resolved": "0.65 eV"}}, "failed": {"barrier for electrons": "an error in a change of 1.63 eV, against a bar of 0.50 and 1.60 for predicting no change"}}, "known_limit": "Against 12 measured cases on GaN and SiC, ten of this method's conduction edges were within about 0.8 eV, as often high as low. MgO's was about 3 eV too low, and that of an oxide of Al and Ti 1.5 eV too high. So a change in the barrier for electrons between insulators was no better than predicting none. Where our DFT code holds a lanthanide's 4f shell in the core, it uses pslibrary's PAW files with an added f projector. That projector was set by agreement with VASP, so a repeat in VASP isn't wholly independent.", "caveats": ["The learned potential treated Ho as Y. DFT has Ho with its 4f shell in the core, so the edges leave out any 4f levels.", "By our own rule, a cell is partly crystallised if its cations' strongest Bragg peak is over half a perfect crystal's. Glassy ones have 0.15 to 0.4 of it, and some lie between.", "The hybrid's gaps of these glasses can miss those of real films by about 2 eV either way. Silica's is 9.9 eV against a measured 8.9 (Afanas'ev and Stesmans, 2000), and MgO's barriers on GaN are 2.3 eV for holes and 0.1 for electrons, against a measured 1.2 and 2.8 (Supardan and colleagues, 2019)."], "quench_ps": 14.1, "partly_crystallised": false, "density_g_cm3": 8.049, "optical_permittivity_zz": 3.937, "gap_ev": {"r2scan": 4.021, "hse06": 5.074, "dielectric_dependent_pbe0": 5.876, "dielectric_dependent_pbe0_with_vibrations": 5.802}, "cations": {"Ho": {"anions_around": 7.1, "median_bond_angstrom": 2.284}, "Ta": {"anions_around": 5.714, "median_bond_angstrom": 1.968}}, "largest_force_left_ev_angstrom": 0.053, "structure_from_learned_potential": {"lattice_angstrom": [[11.33, 0.0, 0.0], [0.0, 11.33, 0.0], [0.0, 0.0, 11.33]], "sites_fractional": [["O", 0.6221, 0.8469, 0.8788], ["Ho", 0.3488, 0.7718, 0.1978], ["Ho", 0.442, 0.5001, 0.6205], ["Ho", 0.176, 0.2924, 0.5535], ["O", 0.4079, 0.1267, 0.0147], ["O", 0.6677, 0.584, 0.2899], ["O", 0.6741, 0.1417, 0.1794], ["Ho", 0.844, 0.672, 0.2599], ["Ho", 0.1494, 0.524, 0.7479], ["Ta", 0.3964, 0.375, 0.3354], ["O", 0.8951, 0.7959, 0.9206], ["O", 0.7387, 0.6407, 0.0756], ["Ho", 0.8738, 0.222, 0.5872], ["Ta", 0.6671, 0.9744, 0.2038], ["O", 0.3278, 0.4283, 0.7642], ["O", 0.7615, 0.0673, 0.8402], ["O", 0.8282, 0.4722, 0.9172], ["O", 0.5306, 0.2871, 0.6801], ["Ho", 0.7895, 0.9384, 0.4616], ["O", 0.8678, 0.4525, 0.3347], ["Ta", 0.7701, 0.9091, 0.8977], ["Ho", 0.3016, 0.0661, 0.1715], ["O", 0.9602, 0.6272, 0.1118], ["O", 0.6029, 0.2812, 0.3976], ["O", 0.4936, 0.883, 0.653], ["O", 0.8431, 0.4202, 0.5759], ["O", 0.0747, 0.8003, 0.7543], ["O", 0.9711, 0.232, 0.921], ["O", 0.9672, 0.8472, 0.5488], ["Ho", 0.6356, 0.7485, 0.6888], ["O", 0.2473, 0.6763, 0.3334], ["O", 0.9061, 0.2613, 0.1358], ["Ta", 0.8897, 0.6221, 0.9597], ["O", 0.6097, 0.2437, 0.9216], ["O", 0.4092, 0.3867, 0.9821], ["O", 0.2624, 0.8599, 0.5598], ["O", 0.1081, 0.4092, 0.1022], ["Ho", 0.4478, 0.9503, 0.9376], ["O", 0.4931, 0.6115, 0.0372], ["O", 0.1922, 0.2443, 0.9359], ["O", 0.8031, 0.6528, 0.7688], ["O", 0.7733, 0.2812, 0.7589], ["Ta", 0.6149, 0.5406, 0.1342], ["O", 0.794, 0.8668, 0.2752], ["O", 0.3991, 0.2249, 0.2543], ["O", 0.3216, 0.9315, 0.3021], ["Ho", 0.153, 0.6961, 0.4882], ["O", 0.0061, 0.308, 0.4592], ["O", 0.9813, 0.6153, 0.6113], ["Ho", 0.1329, 0.5637, 0.2171], ["O", 0.6257, 0.5652, 0.5927], ["O", 0.0771, 0.342, 0.7175], ["Ta", 0.3639, 0.7805, 0.6826], ["O", 0.4649, 0.6736, 0.7702], ["O", 0.7981, 0.8732, 0.7078], ["O", 0.2959, 0.901, 0.0489], ["O", 0.0326, 0.6081, 0.8819], ["O", 0.4755, 0.509, 0.4212], ["O", 0.2437, 0.1685, 0.7108], ["Ho", 0.7951, 0.2897, 0.9708], ["O", 0.4859, 0.4416, 0.2045], ["O", 0.4968, 0.0824, 0.7969], ["O", 0.3796, 0.3219, 0.505], ["O", 0.6692, 0.1257, 0.6], ["O", 0.835, 0.1259, 0.4225], ["Ho", 0.7933, 0.2673, 0.2966], ["Ta", 0.5761, 0.6502, 0.4294], ["Ta", 0.0938, 0.1891, 0.8077], ["Ta", 0.0653, 0.2601, 0.0722], ["O", 0.5573, 0.4835, 0.814], ["Ho", 0.443, 0.9081, 0.4444], ["Ta", 0.532, 0.2073, 0.5258], ["O", 0.0283, 0.1253, 0.6433], ["Ho", 0.1425, 0.967, 0.6722], ["O", 0.0945, 0.0277, 0.8469], ["Ho", 0.7346, 0.4726, 0.7309], ["O", 0.6838, 0.3933, 0.1054], ["Ho", 0.5191, 0.2631, 0.1012], ["O", 0.4578, 0.7098, 0.5344], ["O", 0.246, 0.4174, 0.3126], ["Ho", 0.3737, 0.2442, 0.8441], ["O", 0.2065, 0.6864, 0.1009], ["O", 0.0036, 0.6241, 0.3718], ["O", 0.4264, 0.0909, 0.4997], ["O", 0.5092, 0.7537, 0.318], ["O", 0.7634, 0.9536, 0.0544], ["O", 0.6169, 0.983, 0.3667], ["Ta", 0.6383, 0.1657, 0.7731], ["O", 0.6989, 0.7583, 0.49], ["O", 0.274, 0.6175, 0.8848], ["O", 0.2996, 0.8722, 0.8076], ["Ta", 0.9307, 0.7566, 0.6883], ["Ta", 0.9633, 0.4737, 0.4731], ["Ho", 0.1739, 0.7784, 0.9423], ["O", 0.2701, 0.637, 0.6382], ["O", 0.1336, 0.1515, 0.1711], ["O", 0.5321, 0.9249, 0.1277], ["O", 0.1349, 0.4818, 0.5285], ["Ta", 0.4197, 0.5304, 0.8986]]}, "structure_after_r2scan": {"lattice_angstrom": [[11.543, 0.13, -0.208], [0.13, 11.125, 0.2], [-0.208, 0.2, 11.05]], "sites_fractional": [["O", 0.6259, 0.8452, 0.8791], ["Ho", 0.337, 0.777, 0.198], ["Ho", 0.4422, 0.5039, 0.6231], ["Ho", 0.174, 0.2998, 0.574], ["O", 0.4285, 0.1253, 0.0198], ["O", 0.6698, 0.5928, 0.291], ["O", 0.7021, 0.1427, 0.158], ["Ho", 0.8456, 0.6677, 0.2494], ["Ho", 0.1595, 0.531, 0.7573], ["Ta", 0.3892, 0.382, 0.3318], ["O", 0.9109, 0.7911, 0.8972], ["O", 0.7368, 0.6348, 0.0646], ["Ho", 0.873, 0.2208, 0.594], ["Ta", 0.6878, 0.9718, 0.1968], ["O", 0.3305, 0.4265, 0.7652], ["O", 0.7581, 0.0649, 0.8547], ["O", 0.8248, 0.4469, 0.9275], ["O", 0.5518, 0.3034, 0.6679], ["Ho", 0.7875, 0.9394, 0.4759], ["O", 0.8599, 0.4615, 0.3321], ["Ta", 0.7744, 0.8998, 0.8959], ["Ho", 0.3005, 0.0786, 0.1568], ["O", 0.9561, 0.6192, 0.1028], ["O", 0.6042, 0.2769, 0.3781], ["O", 0.4866, 0.8879, 0.645], ["O", 0.8311, 0.4148, 0.5747], ["O", 0.0901, 0.7672, 0.7389], ["O", 0.9794, 0.2118, 0.9339], ["O", 0.9638, 0.8657, 0.5705], ["Ho", 0.6259, 0.7492, 0.6926], ["O", 0.2394, 0.6792, 0.3306], ["O", 0.9148, 0.2699, 0.1479], ["Ta", 0.8781, 0.6016, 0.95], ["O", 0.6115, 0.2495, 0.9222], ["O", 0.4145, 0.3862, 0.9897], ["O", 0.2445, 0.862, 0.5481], ["O", 0.1144, 0.4149, 0.0881], ["Ho", 0.4568, 0.9488, 0.9336], ["O", 0.4924, 0.6193, 0.0362], ["O", 0.2021, 0.2098, 0.9628], ["O", 0.7828, 0.646, 0.7879], ["O", 0.78, 0.2715, 0.7645], ["Ta", 0.6155, 0.541, 0.1366], ["O", 0.801, 0.8592, 0.2919], ["O", 0.3933, 0.2334, 0.2485], ["O", 0.3363, 0.9416, 0.2911], ["Ho", 0.1494, 0.6942, 0.4847], ["O", 0.0057, 0.3145, 0.4733], ["O", 0.9279, 0.6255, 0.5924], ["Ho", 0.1265, 0.5717, 0.2066], ["O", 0.6236, 0.5709, 0.5946], ["O", 0.0916, 0.34, 0.7441], ["Ta", 0.3577, 0.7882, 0.6677], ["O", 0.4576, 0.6738, 0.7673], ["O", 0.7911, 0.8667, 0.7041], ["O", 0.3049, 0.9111, 0.0402], ["O", 0.9996, 0.5897, 0.8428], ["O", 0.4762, 0.5083, 0.4225], ["O", 0.2468, 0.1675, 0.7263], ["Ho", 0.7984, 0.2595, 0.983], ["O", 0.4876, 0.4479, 0.2058], ["O", 0.4961, 0.091, 0.7941], ["O", 0.3795, 0.3211, 0.5038], ["O", 0.6699, 0.1209, 0.6001], ["O", 0.8344, 0.1292, 0.4283], ["Ho", 0.793, 0.2745, 0.2956], ["Ta", 0.5722, 0.6519, 0.4277], ["Ta", 0.1039, 0.1728, 0.8212], ["Ta", 0.0677, 0.2614, 0.0843], ["O", 0.5566, 0.4847, 0.819], ["Ho", 0.4675, 0.9133, 0.4313], ["Ta", 0.5379, 0.2109, 0.5152], ["O", 0.0338, 0.1325, 0.6523], ["Ho", 0.1186, 0.9523, 0.6577], ["O", 0.0967, 0.0003, 0.8482], ["Ho", 0.7252, 0.462, 0.7354], ["O", 0.6861, 0.3888, 0.1187], ["Ho", 0.529, 0.2634, 0.1125], ["O", 0.4493, 0.7135, 0.5241], ["O", 0.2407, 0.4302, 0.3111], ["Ho", 0.3744, 0.2434, 0.8572], ["O", 0.1849, 0.7116, 0.0965], ["O", 0.004, 0.6238, 0.3641], ["O", 0.4383, 0.0926, 0.4911], ["O", 0.5034, 0.7531, 0.304], ["O", 0.7918, 0.9259, 0.0604], ["O", 0.6259, 0.9938, 0.3535], ["Ta", 0.6361, 0.1722, 0.7737], ["O", 0.6677, 0.7814, 0.4947], ["O", 0.2719, 0.62, 0.8928], ["O", 0.3033, 0.876, 0.7986], ["Ta", 0.9262, 0.7449, 0.7061], ["Ta", 0.951, 0.4794, 0.4783], ["Ho", 0.1739, 0.8084, 0.9308], ["O", 0.276, 0.6329, 0.6305], ["O", 0.1363, 0.1575, 0.1985], ["O", 0.5602, 0.9222, 0.1131], ["O", 0.1162, 0.495, 0.5503], ["Ta", 0.4204, 0.5356, 0.9006]]}, "run_times": ["r²SCAN and HSE06 on the channel's crystal in our DFT code (4 atoms): 11 s on 16 vCPUs (Intel Xeon).", "melt, quench and vibrations of the glass with PET-MAD, 6 runs (99 atoms): 1,888 to 2,299 s each on 4 vCPUs (AMD EPYC).", "r²SCAN relaxation of the glass in our DFT code, 6 runs (99 atoms): 182 to 586 s each on 16 vCPUs (Intel Xeon).", "levels of the glass in our DFT code, once with HSE06 and twice with dielectric-dependent PBE0, 6 runs (99 atoms): 315 to 493 s each on 16 vCPUs (Intel Xeon).", "melt and quench of the insulator on the channel with PET-MAD, 10 runs (281 atoms): 806 to 1,570 s each on 16 vCPUs (AMD EPYC, Intel Xeon).", "r²SCAN relaxation of the stack in our DFT code, 10 runs (371 atoms): 533 to 1,137 s each on 16 vCPUs (Intel Xeon)."]}